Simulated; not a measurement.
{"formula": "Hf3Pd4As4", "space_group": "Pm", "property": "Seebeck coefficient against doping and temperature", "of": {"carriers": "electrons"}, "method": {"name": "Boltzmann equation at a constant relaxation time, on r²SCAN's bands with spin–orbit coupling", "program": "The DFT code and BoltzTraP2 26.3.1", "known_error": "In our tests on six undoped semimetals at 300 K, it had the wrong sign in four, and missed the measured coefficients by 9 to 177 μV/K. In later tests with the DFT code on ScAs and WSi₂, whose bands overlap by over 1 eV, it had the right signs, and missed their small coefficients by up to 7 μV/K. Our only test on a doped crystal whose bands overlap by over 0.1 eV in r²SCAN was Cu₃SbSe₄, which is really a semiconductor, and there it missed measured coefficients by up to 340 μV/K."}, "notes": ["BoltzTraP2 interpolated the bands from 732 k-points that symmetry leaves distinct, and misses further points near the edges by about 1 meV.", "Each mass is that of one parabolic band with as many electrons and the same conductivity or Seebeck coefficient. Those are of the electrons alone, and count the undoped crystal's own among them.", "The values without an axis are for grains of all orientations side by side. In so low a symmetry the axes are the conductivity's principal ones, which are found anew at each doping and temperature.", "While one sign of carrier conducts, the coefficient depends on how the relaxation time changes with energy, and not on its length. The second set of values has scattering in proportion to the density of states, which in doped crystals missed measurements by more, nearly always falling short, and sometimes had the wrong sign. Among undoped semimetals it had the measured sign in CoSi, NbP, NbAs, TaAs and ScAs, but on r²SCAN's bands not in Fe₂VAl.", "Doping only moves the Fermi level in the static crystal's bands, which is crude at 10²¹ per cm³. Phonon drag and polarons are left out, and whether the crystal can be so doped or so heated isn't calculated."], "caution": "Some of these results are doubtful; see the notes after them.", "values": {"net_doping_per_cm3": [1e+18, 1e+19, 1e+20, 1e+21], "seebeck_coefficient_microvolt_per_K": {"300 K": [-15, -15, -19, -23], "600 K": [0, -1, -11, -40], "900 K": [8, 7, -1, -46]}, "seebeck_coefficient_with_scattering_by_density_of_states_microvolt_per_K": {"300 K": [17, 16, 8, -3], "600 K": [15, 15, 13, 4], "900 K": [14, 14, 14, 13]}, "seebeck_coefficient_by_axis_microvolt_per_K": {"best conducting": {"300 K": [-26, -26, -27, -22], "600 K": [-5, -6, -16, -37], "900 K": [12, 11, 2, -38]}, "second": {"300 K": [2, 1, -14, -25], "600 K": [7, 6, -11, -45], "900 K": [2, 1, -12, -56]}, "third": {"300 K": [-19, -18, -7, -21], "600 K": [0, 0, 7, -33], "900 K": [6, 7, 9, -42]}}, "conductivity_over_relaxation_time_1e18_per_ohm_m_s": {"300 K": [15, 15, 16, 26], "600 K": [18, 18, 18, 26], "900 K": [21, 21, 21, 26]}, "conductivity_over_relaxation_time_by_axis_1e18_per_ohm_m_s": {"best conducting": {"300 K": [22, 22, 24, 38], "600 K": [25, 25, 26, 38], "900 K": [30, 30, 30, 37]}, "second": {"300 K": [16, 16, 17, 32], "600 K": [19, 18, 19, 30], "900 K": [21, 21, 21, 29]}, "third": {"300 K": [8.0, 8.1, 8.4, 6.9], "600 K": [9.7, 9.7, 9.6, 8.7], "900 K": [11, 11, 11, 11]}}, "undoped_seebeck_coefficient_microvolt_per_K": {"300 K": -15, "600 K": 0, "900 K": 8}, "undoped_seebeck_coefficient_with_scattering_by_density_of_states_microvolt_per_K": {"300 K": 17, "600 K": 15, "900 K": 14}, "undoped_seebeck_coefficient_by_axis_microvolt_per_K": {"best conducting": {"300 K": -26, "600 K": -5, "900 K": 12}, "second": {"300 K": 2, "600 K": 8, "900 K": 2}, "third": {"300 K": -19, "600 K": 0, "900 K": 6}}, "undoped_conductivity_over_relaxation_time_1e18_per_ohm_m_s": {"300 K": 15, "600 K": 18, "900 K": 21}, "undoped_conductivity_over_relaxation_time_by_axis_1e18_per_ohm_m_s": {"best conducting": {"300 K": 22, "600 K": 25, "900 K": 30}, "second": {"300 K": 16, "600 K": 19, "900 K": 21}, "third": {"300 K": 8.0, "600 K": 9.7, "900 K": 11}}, "undoped_carriers_of_each_sign_per_cm3": {"300 K": 1.6e+20, "600 K": 2.2e+20, "900 K": 3.2e+20}, "fermi_level_above_the_conduction_band_bottom_eV": {"300 K": [0.08, 0.09, 0.1, 0.26], "600 K": [0.08, 0.08, 0.1, 0.25], "900 K": [0.07, 0.07, 0.09, 0.23]}, "conductivity_mass_in_electron_masses": {"300 K": [0.64, 0.65, 0.7, 1.1], "600 K": [0.81, 0.81, 0.84, 1.2], "900 K": [1.0, 1.0, 1.0, 1.4]}, "seebeck_mass_in_electron_masses": {"300 K": [1.1, 1.1, 1.1, 0.97], "600 K": [1.1, 1.1, 1.1, 1.0], "900 K": [1.1, 1.1, 1.1, 1.1]}, "highest_power_factor_over_relaxation_time_1e10_W_per_m_K2_s": {"300 K": 1.4, "600 K": 4.1, "900 K": 5.3}, "doping_at_that_power_factor_per_cm3": {"300 K": 1e+21, "600 K": 1e+21, "900 K": 1e+21}, "seebeck_coefficient_at_that_power_factor_microvolt_per_K": {"300 K": -23, "600 K": -40, "900 K": -46}, "overlap_of_these_bands_eV": 0.27}, "structure": {"cell": {"a": 6.593, "b": 3.894, "c": 7.689, "beta": 90.56}, "sites": [["Hf", "1a", 0, 0, 0], ["Hf", "1a", 0.4949, 0, 0.1302], ["Hf", "1b", 0.5782, 0.5, 0.5094], ["Pd", "1a", 0.4103, 0, 0.7562], ["Pd", "1a", 0.8945, 0, 0.3808], ["Pd", "1b", 0.1898, 0.5, 0.2571], ["Pd", "1b", 0.6767, 0.5, 0.8796], ["As", "1a", 0.2965, 0, 0.445], ["As", "1a", 0.818, 0, 0.6942], ["As", "1b", 0.27, 0.5, 0.9343], ["As", "1b", 0.7831, 0.5, 0.1934]], "relaxed_in": "r²SCAN", "starting_structure": "a calculated one from the Open Quantum Materials Database"}, "ground_state": {"method": "r²SCAN", "program": "dft", "energy_above_hull_meV_per_atom": 0, "magnetic_order": "none"}, "notes_on_the_results": {"notes": ["The undoped crystal's own electrons and holes change the coefficient by 10 μV/K or more up to 10²⁰ per cm³ at 300 K, up to 10²¹ at 600 K and up to 10²¹ at 900 K, and the second set's often at heavier doping and lower temperature too. Those values, of which some even have their sign reversed, hang on the overlap, and on giving electrons and holes the same relaxation time. r²SCAN can close a real gap. HSE06 gives these bands no gap.", "The bands have an overlap of 0.27 eV, against an overlap of 0.27 eV without spin–orbit coupling. A narrow gap or an overlap can change much with the method, and these results with it.", "Within 0.3 eV of their bottom, the conduction bands have minima at a point near k = (0.02, 0, −0.33) (2 valleys, in one spin–orbit branch) and at a point near k = (0.08, 0, −0.35) (2 valleys, in one spin–orbit branch, 0.01 eV higher). Here k is in the reciprocal axes of the conventional cell. Valleys with a barrier of under 15 meV between them count as one. Where the coupling parts the spins, a valley that is named for a point may lie beside it.", "If the real crystal has a gap, even HSE06 may leave it too narrow or closed, since the structure was relaxed without one, which can move the bonds that set it.", "The undoped values hang on the overlap, and the coefficient above all on the assumption that electrons and holes have the same relaxation time. At 300 K the two sets disagree even in its sign, so the bands alone don't settle it.", "The highest power factor is sought among the dopings of 10¹⁷ to 10²¹ per cm³ that give the coefficient the carriers' own sign, and leave the Fermi level within 0.5 eV of the overlap. At 300, 600 and 900 K it is still rising at one of those limits. At 300, 600 and 900 K its coefficient is under 100 μV/K in size, so the carriers' own conduction of heat would leave a poor thermoelectric."]}, "run_times": {"this_property": ["r²SCAN+SOC single point with band energies, 6 runs (11 atoms, 270 k-points): from 51 s (bands at 59 k-points) to 3.8 min (bands at 130 k-points) on 16 vCPUs, summing to 17 min.", "BoltzTraP2, band interpolation and Boltzmann transport (11 atoms, 18 bands, 732 irreducible k-points): 38 s on 4 vCPUs (AMD EPYC).", "BoltzTraP2, band interpolation and search for valleys (11 atoms, 18 bands, 732 irreducible k-points): 27 s on 4 vCPUs (AMD EPYC).", "Together these used 4.6 vCPU-hours."]}}